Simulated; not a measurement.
{"formula": "V2Mn3Al3", "space_group": "Immm", "property": "magnetic ground state among collinear orders", "method": {"name": "r²SCAN", "program": "dft", "known_error": "On metals of V to Ni other than oxides and halides in our tests, it told rightly whether a magnet has a net moment or is an antiferromagnet in 82 of 96, made strong magnets' net moments 14% too large on average, and gave moments to 13 of 22 that have no magnetic order. Its competing phases and elements may have used any of our builds. Put on one zero, their energies agreed within 0.13 meV per atom in nine of ten, but about one magnetic run in fifty ended in another state."}, "notes": ["The moments are spins alone, and a site's is that within a sphere whose radius is about 0.4 of its atom's shortest bond.", "A label such as Mn1 counts that element's sites, in the structure's order.", "Plain r²SCAN's moments in the antiferromagnetic metals that we tested were about right where the measured ones are large, but 1 to 2 μB too high where those are about 2 μB or less. Plain r²SCAN also gives moments, small or large, to many metals that have no magnetic order.", "r²SCAN's large moments on Mn made several metals' volumes over 5% too large in our tests."], "caution": "Some of these results are doubtful; see the notes after them.", "structure": {"cell": {"a": 3.235, "b": 4.128, "c": 16.518}, "sites": [["V", "4i", 0, 0, 0.2562], ["Mn", "2a", 0, 0, 0], ["Mn", "4j", 0.5, 0, 0.3753], ["Al", "2c", 0.5, 0.5, 0], ["Al", "4j", 0.5, 0, 0.1274]], "relaxed_in": "r²SCAN", "starting_structure": "a calculated one from the Alexandria database"}, "values": {"magnetic_order": "antiferromagnetic", "kind_of_order_is_decided_in_this_method": true, "net_moment_μB_per_formula_unit": 0.0, "site_moments_μB": {"V": [1.49, -1.49], "Mn1": [3.08, -3.08], "Mn2": [3.07, -3.07], "Al1": [0.11, -0.11], "Al2": [0.08, -0.08]}, "list_of_orders": [{"order": "the ground state's order (spins opposed in all of the Mn2–V pairs at 2.55 Å, all of the V–V pairs at 2.63 Å and none of the Mn1–Mn2 pairs at 2.92 Å)", "energy_meV_per_magnetic_atom": -116}, {"order": "parallel spins on Mn1 and Mn2 with V opposed (0.7 μB on V)", "energy_meV_per_magnetic_atom": 0}, {"order": "spins opposed in all of the Mn2–V pairs at 2.55 Å, none of the V–V pairs at 2.63 Å and all of the Mn1–Mn2 pairs at 2.92 Å (0.7 μB on V)", "energy_meV_per_magnetic_atom": 3.8}]}, "ground_state": {"method": "r²SCAN", "program": "dft", "energy_above_hull_meV_per_atom": 30}, "notes_on_the_results": {"notes": ["By their coarse meshes of k-points, the list's energies can be several meV off.", "Spins are opposed in all of the Mn2–V pairs at 2.55 Å and in all of the V–V pairs at 2.63 Å. The spins form alternating (100) layers, 1.6 Å apart.", "This is the lowest state found from 27 collinear starts. The list's distances and energies, per V or Mn atom, are from rougher runs with fewer k-points, on one structure close to the final one. With the two compared states relaxed and with the full k-points, this state lies 110 meV per V or Mn atom below the state whose large Mn spins are parallel. The list leaves out further states, from +63 up."]}}